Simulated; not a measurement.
{"material": "amorphous SiO₂/largely crystalline HfO₂ with an oxide layer of 75% Ta and 25% Ca", "family": "dipole layers between amorphous silica and largely crystalline hafnia", "design": {"dopant": "Ca", "codopant": "Ta", "share": 75}, "added_cations_1e14_per_cm2": {"Ca": 1.81, "Ta": 5.44}, "method": "Learned potentials made this structure. NEP89 quenched the two films, and PET-MAD relaxed them, and then, with every mass set to 25 u, melted the middle of the stack at 5000 K, held it at 3200 K for 4.5 ps, cooled it to 1400 K in 9 ps and then to 100 K, and relaxed it. r²SCAN at 500 eV (PAW, Γ point, dipole correction) then relaxed it for up to 12 steps, towards 0.12 eV/Å. Atoms tagged 0 stayed where the potentials put them, and those tagged 2 moved as one body. The undoped stacks' and crystalline oxides' values were calculated beforehand in the DFT code, with the same PAW files. A threshold shift is the vacuum step of a blank, which is the same stack with a layer of HfO₂, less this stack's.", "check_against_measurements": "This method missed its check: for six elements, differences between mean shifts were 0.32 V off, where 0.25 was allowed and predicting no change gives 0.44. That supports a large change's direction, and not its size. The other quantities are unchecked. No measured shift was compared for Ca.", "limits": "There is no silicon channel, gate metal or fixed charge, and the layer was put at the interface by hand. The potentials have no explicit long-range electrostatics. PET-MAD's energies favour large dipoles more than r²SCAN's do, so it probably exaggerates differences between layers. The slab's free faces can set its gap. The melt's height is fixed by an assumed volume for each oxide, which the added thickness mostly repeats.", "note": "This is one small glass. Its step scatters from glass to glass by 0.6 to 1.2 V, depending on the layer, so only the mean of many is a prediction. A state's shares are as the DFT code divides it among the atoms, and another division would give other shares.", "zero_of_the_shifts": "The blank only adds HfO₂ to HfO₂, which should shift nothing, yet its vacuum step lies 0.26 ± 0.05 V from that of the stack with no layer, for an unknown cause. So the zero of these shifts is unsure by about that much, and those from the blank were mostly more negative than the measured ones.", "threshold_shift_of_all_cells_V": {"mean": -0.268, "standard_error": 0.07, "cells": 128, "mean_from_the_stack_with_no_layer": -0.003}, "r2SCAN": {"vacuum_step_hafnia_less_silica_eV": -0.102, "slab_gap_eV": 3.634, "highest_filled_state_shares": {"O": 0.95, "Si": 0.0, "Hf": 0.05, "Ta": 0.0, "Ca": 0.0}, "lowest_empty_state_shares": {"O": 0.36, "Si": 0.03, "Hf": 0.01, "Ta": 0.6, "Ca": 0.0}, "threshold_shift_V": -1.689, "largest_force_left_eV_per_angstrom": 0.107, "dopants": {"Ca": {"effective_coordination_number": 5.57, "oxygen_bond_angstrom": 2.372, "share_of_its_oxygens_on_Si": 0.15, "share_of_its_oxygens_on_Hf": 0.54}, "Ta": {"effective_coordination_number": 4.78, "oxygen_bond_angstrom": 1.929, "share_of_its_oxygens_on_Si": 0.24, "share_of_its_oxygens_on_Hf": 0.48}}, "Si_O_Si_bridges": 44, "oxygens_on_one_Si": 8, "O_O_bonds": 0}, "structure_from_the_learned_potentials": {"cell_angstrom": [10.5, 10.5, 30.0], "elements": "O O Si O Si O Si O O O O Si O Si O O Si O O O O O O Si O O O O Si O O O Si Si Si O O Si O O Si O Si O O Si Si O O Si O Si Si O Si Si O O O O O O O O O O O Si O O Si Si Hf O O Hf O Hf Hf O O O O O O Hf O Hf O O O O O Hf Hf O Hf Hf O O Hf Hf O O Hf Hf Hf O O Hf O Hf O O O O O O Hf Hf O O O Hf O Hf O O O O O O O O O O O O Hf O O O Hf Hf Ta O Ca Ta O O O O O O O O O Ta O Ta O O Ca O O Ta O Ta O", "tags": "1110001100010010101011111100111101111010010011000101000010111001101101012222221122122222112122221221112112112121112222121212112111211111211211211111111111111111111111111", "positions_angstrom": [[7.4, 2.895, 10.518], [3.321, 5.7, 10.201], [0.6, 7.603, 11.496], [10.055, 2.446, 9.191], [4.059, 4.326, 6.241], [10.076, 6.903, 8.033], [3.166, 6.702, 11.477], [10.186, 0.909, 12.863], [9.13, 8.247, 6.154], [6.52, 6.773, 7.996], [8.006, 0.011, 6.086], [4.638, 9.197, 10.818], [5.602, 4.932, 6.175], [1.937, 6.441, 5.933], [1.114, 7.565, 9.969], [5.473, 0.71, 6.824], [5.892, 0.662, 15.753], [7.048, 4.171, 8.228], [5.012, 10.309, 16.772], [9.766, 10.467, 7.939], [9.121, 0.354, 10.445], [5.383, 8.202, 9.801], [4.193, 0.199, 10.328], [3.345, 1.458, 9.704], [5.976, 5.067, 10.62], [0.209, 9.128, 11.886], [3.003, 5.303, 5.395], [2.064, 6.485, 7.559], [9.562, 10.271, 11.879], [8.082, 6.204, 17.007], [1.581, 4.003, 9.419], [6.61, 1.062, 12.039], [3.913, 1.186, 6.668], [8.403, 6.574, 11.041], [7.18, 4.328, 9.823], [8.255, 9.723, 12.757], [1.747, 6.767, 12.27], [9.46, 9.825, 6.449], [8.488, 5.238, 10.151], [7.665, 1.368, 8.281], [1.809, 9.397, 6.191], [8.03, 7.821, 10.065], [6.841, 5.403, 7.173], [6.835, 9.361, 8.2], [7.341, 6.534, 12.259], [0.811, 2.786, 10.131], [6.793, 7.977, 9.055], [0.389, 10.054, 5.665], [3.007, 0.001, 5.958], [7.125, 2.559, 12.07], [3.948, 2.685, 5.949], [3.167, 4.346, 9.293], [1.074, 7.456, 8.394], [0.328, 6.162, 5.628], [9.141, 1.09, 8.955], [9.542, 6.713, 6.506], [6.349, 8.87, 18.731], [3.537, 4.511, 7.722], [3.942, 2.994, 9.898], [8.469, 2.827, 12.933], [9.795, 6.746, 11.768], [3.166, 1.264, 8.113], [1.465, 8.93, 7.754], [0.237, 3.194, 11.573], [3.362, 8.298, 11.204], [2.218, 7.992, 5.429], [2.706, 6.155, 18.891], [10.067, 2.544, 12.881], [8.254, 5.712, 6.393], [1.836, 1.518, 10.328], [6.946, 0.243, 7.33], [6.656, 10.184, 12.847], [9.846, 8.774, 24.167], [2.842, 2.277, 22.599], [8.091, 4.681, 24.594], [8.095, 0.867, 23.079], [9.841, 2.279, 22.596], [4.593, 0.867, 23.082], [4.517, 4.859, 19.317], [8.164, 1.15, 21.025], [2.843, 7.525, 22.582], [1.094, 9.919, 24.599], [0.55, 0.028, 16.176], [8.097, 9.923, 24.6], [9.845, 4.998, 22.779], [6.345, 8.776, 24.171], [6.343, 10.252, 22.79], [1.096, 6.112, 23.062], [4.033, 2.856, 18.437], [8.26, 2.863, 19.174], [4.591, 9.922, 24.605], [4.513, 8.876, 20.516], [9.849, 7.525, 22.579], [2.845, 3.53, 24.18], [6.344, 3.534, 24.175], [8.092, 2.237, 24.551], [2.745, 2.031, 20.161], [9.843, 3.531, 24.178], [9.846, 10.252, 22.784], [5.975, 3.484, 12.73], [4.581, 10.008, 18.703], [3.214, 6.874, 17.014], [4.596, 2.235, 24.555], [5.158, 2.098, 15.58], [6.214, 7.559, 20.39], [1.094, 0.866, 23.078], [9.885, 2.149, 20.407], [1.155, 8.78, 20.272], [1.094, 7.476, 24.538], [10.005, 7.744, 20.566], [1.095, 4.675, 24.596], [3.854, 3.292, 16.53], [1.971, 2.465, 16.453], [4.934, 7.443, 16.135], [6.344, 4.998, 22.774], [8.097, 7.483, 24.533], [6.34, 2.278, 22.595], [2.846, 4.995, 22.782], [2.819, 7.712, 20.354], [8.095, 6.116, 23.06], [9.706, 0.76, 18.526], [4.596, 4.679, 24.596], [9.238, 8.591, 17.184], [2.844, 8.774, 24.17], [10.152, 5.634, 15.349], [8.137, 9.783, 18.455], [1.09, 2.232, 24.552], [2.788, 4.02, 20.319], [7.557, 8.074, 15.02], [4.61, 1.094, 20.553], [6.346, 7.528, 22.581], [1.29, 7.4, 16.572], [4.516, 6.306, 20.934], [1.14, 6.296, 20.981], [6.286, 5.514, 14.474], [1.102, 1.163, 21.001], [4.598, 7.482, 24.533], [8.55, 9.039, 20.157], [6.479, 2.015, 20.343], [2.844, 10.25, 22.786], [3.41, 8.441, 18.285], [6.033, 3.877, 20.135], [4.595, 6.114, 23.061], [1.045, 4.814, 19.513], [8.158, 2.276, 17.364], [6.136, 10.41, 14.331], [7.965, 5.099, 19.156], [5.901, 5.37, 12.605], [2.55, 0.571, 18.532], [8.028, 6.545, 20.921], [10.026, 6.558, 18.926], [4.226, 6.166, 12.589], [0.488, 4.907, 17.537], [5.63, 9.222, 12.097], [7.55, 0.71, 16.22], [6.753, 0.939, 18.611], [2.47, 4.764, 15.593], [0.968, 1.141, 17.518], [7.158, 3.618, 16.855], [6.667, 6.769, 15.838], [1.018, 2.678, 19.013], [9.912, 2.628, 16.65], [9.176, 9.734, 15.143], [4.381, 5.105, 17.233], [9.964, 4.12, 20.437], [10.057, 6.765, 16.992], [6.009, 6.248, 18.943], [0.707, 4.103, 15.748], [0.323, 3.153, 14.132]]}, "structure_after_r2SCAN": {"cell_angstrom": [10.5, 10.5, 30.0], "elements": "O O Si O Si O Si O O O O Si O Si O O Si O O O O O O Si O O O O Si O O O Si Si Si O O Si O O Si O Si O O Si Si O O Si O Si Si O Si Si O O O O O O O O O O O Si O O Si Si Hf O O Hf O Hf Hf O O O O O O Hf O Hf O O O O O Hf Hf O Hf Hf O O Hf Hf O O Hf Hf Hf O O Hf O Hf O O O O O O Hf Hf O O O Hf O Hf O O O O O O O O O O O O Hf O O O Hf Hf Ta O Ca Ta O O O O O O O O O Ta O Ta O O Ca O O Ta O Ta O", "tags": "1110001100010010101011111100111101111010010011000101000010111001101101012222221122122222112122221221112112112121112222121212112111211111211211211111111111111111111111111", "positions_angstrom": [[7.408, 2.874, 10.548], [3.336, 5.704, 10.208], [0.628, 7.603, 11.488], [10.055, 2.446, 9.191], [4.059, 4.326, 6.241], [10.076, 6.903, 8.033], [3.204, 6.707, 11.494], [10.173, 0.916, 12.841], [9.13, 8.247, 6.154], [6.52, 6.773, 7.996], [8.006, 0.011, 6.086], [4.664, 9.219, 10.848], [5.602, 4.932, 6.175], [1.937, 6.441, 5.933], [1.142, 7.566, 9.962], [5.473, 0.71, 6.824], [6.08, 0.52, 15.878], [7.048, 4.171, 8.228], [5.238, 10.185, 16.943], [9.766, 10.467, 7.939], [9.116, 0.334, 10.436], [5.406, 8.218, 9.829], [4.207, 0.213, 10.334], [3.347, 1.461, 9.707], [6.0, 5.061, 10.646], [0.241, 9.132, 11.864], [3.003, 5.303, 5.395], [2.064, 6.485, 7.559], [9.57, 10.256, 11.878], [8.285, 6.048, 17.108], [1.587, 4.005, 9.422], [6.727, 1.07, 12.198], [3.913, 1.186, 6.668], [8.416, 6.56, 11.036], [7.183, 4.31, 9.84], [8.3, 9.64, 12.755], [1.774, 6.774, 12.265], [9.46, 9.825, 6.449], [8.501, 5.216, 10.152], [7.665, 1.368, 8.281], [1.809, 9.397, 6.191], [8.042, 7.801, 10.046], [6.841, 5.403, 7.173], [6.835, 9.361, 8.2], [7.373, 6.532, 12.27], [0.815, 2.788, 10.14], [6.793, 7.977, 9.055], [0.389, 10.054, 5.665], [3.007, 0.001, 5.958], [7.188, 2.581, 12.128], [3.948, 2.685, 5.949], [3.172, 4.349, 9.302], [1.074, 7.456, 8.394], [0.328, 6.162, 5.628], [9.141, 1.09, 8.955], [9.542, 6.713, 6.506], [6.577, 8.73, 18.922], [3.537, 4.511, 7.722], [3.944, 2.995, 9.895], [8.538, 2.923, 12.954], [9.82, 6.746, 11.739], [3.166, 1.264, 8.113], [1.465, 8.93, 7.754], [0.283, 3.197, 11.596], [3.396, 8.304, 11.223], [2.218, 7.992, 5.429], [2.93, 5.96, 19.022], [10.123, 2.552, 12.921], [8.254, 5.712, 6.393], [1.836, 1.515, 10.317], [6.946, 0.243, 7.33], [6.725, 10.148, 12.926], [10.09, 8.576, 24.324], [3.087, 2.079, 22.755], [8.336, 4.483, 24.751], [8.339, 0.668, 23.236], [10.085, 2.081, 22.752], [4.838, 0.668, 23.239], [4.749, 4.684, 19.433], [8.406, 0.955, 21.169], [3.087, 7.326, 22.739], [1.338, 9.72, 24.756], [0.762, -0.157, 16.304], [8.342, 9.725, 24.757], [10.089, 4.799, 22.936], [6.589, 8.577, 24.328], [6.587, 10.053, 22.946], [1.34, 5.914, 23.219], [4.227, 2.711, 18.542], [8.518, 2.703, 19.336], [4.835, 9.724, 24.761], [4.73, 8.684, 20.681], [10.094, 7.327, 22.736], [3.089, 3.332, 24.337], [6.588, 3.335, 24.332], [8.336, 2.039, 24.708], [2.977, 1.853, 20.297], [10.087, 3.333, 24.334], [10.09, 10.053, 22.94], [6.012, 3.491, 12.754], [4.78, 9.814, 18.863], [3.406, 6.72, 17.166], [4.84, 2.037, 24.712], [5.348, 1.954, 15.685], [6.446, 7.376, 20.545], [1.338, 0.668, 23.234], [10.13, 1.963, 20.569], [1.386, 8.565, 20.434], [1.338, 7.278, 24.694], [10.242, 7.526, 20.731], [1.339, 4.477, 24.752], [4.044, 3.14, 16.645], [2.162, 2.296, 16.564], [5.12, 7.335, 16.29], [6.588, 4.8, 22.931], [8.341, 7.284, 24.69], [6.584, 2.079, 22.752], [3.09, 4.797, 22.938], [3.049, 7.505, 20.527], [8.339, 5.917, 23.217], [9.945, 0.574, 18.674], [4.84, 4.481, 24.753], [9.434, 8.422, 17.318], [3.088, 8.575, 24.327], [10.356, 5.476, 15.495], [8.38, 9.603, 18.634], [1.334, 2.034, 24.709], [3.03, 3.834, 20.467], [7.703, 7.935, 15.168], [4.859, 0.91, 20.632], [6.59, 7.33, 22.738], [1.494, 7.236, 16.713], [4.756, 6.103, 21.073], [1.385, 6.087, 21.128], [6.369, 5.488, 14.514], [1.347, 0.984, 21.147], [4.842, 7.284, 24.69], [8.806, 8.829, 20.309], [6.728, 1.843, 20.497], [3.088, 10.052, 22.943], [3.619, 8.255, 18.451], [6.257, 3.694, 20.257], [4.839, 5.916, 23.217], [1.283, 4.614, 19.647], [8.346, 2.109, 17.53], [6.257, 10.261, 14.438], [8.186, 4.925, 19.292], [5.944, 5.374, 12.662], [2.764, 0.394, 18.655], [8.255, 6.344, 21.068], [10.247, 6.362, 19.067], [4.263, 6.178, 12.603], [0.679, 4.713, 17.661], [5.649, 9.277, 12.124], [7.732, 0.587, 16.301], [7.056, 0.798, 18.738], [2.642, 4.576, 15.701], [1.177, 0.962, 17.644], [7.334, 3.457, 17.056], [6.829, 6.62, 15.982], [1.257, 2.5, 19.147], [10.114, 2.431, 16.787], [9.332, 9.587, 15.298], [4.601, 4.952, 17.331], [10.228, 3.933, 20.605], [10.266, 6.586, 17.136], [6.232, 6.096, 19.062], [0.884, 3.91, 15.873], [0.421, 3.056, 14.194]]}, "run_times": ["melt and quench of 2 cells with the learned potential PET-MAD, 64 runs (169 atoms): 2,121 to 4,996 s each on 4 vCPUs (AMD EPYC, Intel Xeon).", "r²SCAN relaxation, 128 runs (169 atoms): 104 to 1,045 s each on 16 vCPUs (AMD EPYC, Intel Xeon).", "HSE06 single point, 4 runs (169 atoms): 406 to 755 s each on 16 vCPUs (AMD EPYC)."]}